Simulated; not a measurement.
{"formula": "CrTiVO6", "space_group": "P4_2nm", "property": "refractive index and optical absorption", "method": {"name": "r²SCAN+U by independent particles, moved to HSE06's gap, without excitons, local fields, phonons or spin–orbit coupling", "program": "dft", "known_error": "We have no test on magnets, and in our tests on 54 other crystals with direct gaps over 1.2 eV, it missed the refractive index measured below the gap by 3% on average."}, "notes": ["The onsets share the error of HSE06's gap. In our tests on 44 magnetic insulators of 3d metals, HSE06 missed the measured gap, mostly an edge of absorption, by 0.7 eV on average, and was usually too wide.", "Coordinates of k are in the reciprocal axes of the conventional cell.", "The remaining notes are on the crystal's structure and ground state.", "In our tests on oxides, the gap in r²SCAN with a U missed measured ones by 0.5 eV on average, and was about as often too wide as too narrow.", "r²SCAN+U can choose the wrong magnetic order, or give one to a crystal that really has none."], "caution": "Some of these results are doubtful; see the notes after them.", "values": {"refractive_index_at_long_wavelengths": 2.79, "electronic_permittivity": 7.76, "refractive_index_at_589_nm": 3.47, "refractive_index_at_589_nm_by_polarisation": {"across c": 3.49, "along c": 3.45}, "birefringence_at_long_wavelengths": 0.166, "birefringence_at_589_nm": 0.031, "abbe_number": null, "onset_of_direct_absorption_at_1_per_μm_eV": 1.96, "onset_above_band_gap_eV": 0.15, "onset_of_direct_absorption_at_10_per_μm_eV": 2.16, "direct_absorption_at_589_nm_per_μm": 8.2, "efficiency_of_an_ideal_solar_cell_0.5_μm_thick_by_direct_absorption_percent": 21.8}, "structure": {"cell": {"a": 4.545, "c": 8.716}, "sites": [["Cr", "2a", 0, 0, 0], ["Ti", "2a", 0, 0, 0.3275], ["V", "2a", 0, 0, 0.6636], ["O", "4c", 0.1932, 0.1932, 0.511], ["O", "4c", 0.1927, 0.1927, 0.8279], ["O", "4c", 0.2019, 0.2019, 0.1706]], "relaxed_in": "r²SCAN+U (U = 1 eV on Cr, 1.4 eV on Ti and 1 eV on V)", "starting_structure": "a calculated one from the Alexandria database"}, "ground_state": {"method": "r²SCAN+U", "program": "dft", "energy_above_hull_meV_per_atom": 52, "magnetic_order": "ferromagnetic"}, "notes_on_the_results": {"notes": ["Every transition is moved up by 1.05 eV, which makes the least direct gap 1.93 eV, as in HSE06. The band gap in HSE06 is 1.81 eV, and without phonons nothing is absorbed between the two.", "The transition across r²SCAN+U's least direct gap, at a point near k = (0.5, 0.5, 0.15), is forbidden or nearly so: its Kane energy 2|p|²/m is under 0.01 eV. The first transition at that point whose mean Kane energy is 1 eV or more lies 1.87 eV higher.", "The polarisations' onsets lie close together: their spread, from where one reaches 1 per μm to where all do, is 0.03 eV.", "Up to 9 eV, the mean ε₂, smoothed, has peaks of 7.4 at 2.7 eV, 10 at 4.2 eV, 6.3 at 5.7 eV and 6.7 at 8.3 eV.", "Light of 589 nm lies above the direct gap, so the index there is the real part of a complex one, which we haven't tested and which can change fast with the wavelength. The mean index rises by 0.2366 from 656 to 486 nm, for an Abbe number of 10.5, which doesn't count, since the crystal absorbs at or near those wavelengths.", "Sunlight (AM1.5G) offers 19.3 mA/cm² above the band gap of 1.81 eV, of which a film 500 nm thick on a mirror, with no reflection at its front, absorbs 15.7 by direct transitions. With only the radiative loss of a perfect absorber with that gap, a film's efficiency would be 21.8%. That is as uncertain as the absorption near the edge.", "The shift exceeds the gap that it corrects, so the strength of the absorption near the edge is uncertain. Where that absorption is strong, the index is uncertain too, even at long wavelengths. In a magnet one shift for all transitions is crude, and those within an ion's own shell, which colour many such crystals, are missing."]}, "run_times": {"this_property": ["HSE06 single point with band energies (18 atoms, 75 k-points, bands at 7 k-points, spin-polarised): 63 s on 16 vCPUs (AMD EPYC).", "r²SCAN+U single point with independent-particle optics, 2 runs (18 atoms, 256 k-points, spin-polarised): 37 s (1 k-point for the optics, 53 empty bands) and 5.8 min (75 empty bands) on 16 vCPUs (AMD EPYC).", "Together these used 2.0 vCPU-hours."]}}